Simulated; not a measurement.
{"material": "amorphous Ge₃₂Sb₂₇Te₄₁", "nominal_atomic_percent": {"Ge": 32.0, "Sb": 27.0, "Te": 41.0}, "how_its_cells_were_made": "A learned potential (a NEP) cooled 6 melts of about 100 atoms (starting temperature 1200 K) at 0.7 K/ps, under 0.3 GPa, and another, PET-MAD, annealed them. VASP, in r²SCAN+rVV10 without spin, then relaxed each glass's atoms and volume at 0 K. The melts were cooled under a load, which was chosen to bring six trial glasses near their measured densities. So fast a quench leaves more disorder than a real glass has, and the composition may really crystallise or unmix.", "cell": "Number 3 of 6. One cell's values scatter about the glass's.", "atoms_in_the_cell": {"Ge": 31, "Sb": 26, "Te": 40}, "structure": {"method": "A learned potential's quench, last relaxed in r²SCAN+rVV10 by our DFT code.", "cubic_cell_side_angstrom": 14.531, "positions_angstrom": {"Ge": [[8.34, 4.0, 8.59], [12.6, 3.83, 3.54], [7.38, 11.76, 4.24], [11.36, 9.15, 5.99], [1.09, 13.58, 12.39], [13.89, 8.59, 5.28], [12.35, 0.65, 0.95], [2.46, 8.13, 1.7], [10.38, 8.48, 12.27], [12.92, 11.18, 13.89], [7.09, 5.71, 7.2], [4.68, 0.22, 5.34], [12.86, 6.1, 7.76], [4.41, 1.98, 1.64], [2.62, 8.5, 7.57], [3.23, 2.63, 12.46], [1.0, 5.29, 14.31], [4.32, 0.94, 13.95], [9.45, 12.57, 7.1], [9.64, 3.53, 1.02], [9.14, 14.43, 13.0], [8.39, 5.87, 4.92], [6.77, 9.41, 2.06], [0.63, 0.51, 4.04], [3.56, 4.25, 2.01], [4.79, 10.9, 2.4], [11.42, 2.27, 9.7], [8.46, 8.1, 3.47], [2.2, 14.28, 14.49], [4.04, 0.04, 3.03], [13.01, 4.17, 9.37]], "Sb": [[4.4, 8.68, 13.1], [6.68, 7.18, 9.55], [5.45, 12.28, 11.9], [6.19, 9.92, 8.63], [6.45, 0.36, 12.47], [3.01, 10.88, 4.51], [11.9, 7.25, 1.88], [7.77, 9.16, 12.68], [0.57, 2.98, 12.27], [3.98, 6.7, 10.56], [12.54, 11.64, 9.84], [10.1, 5.71, 12.19], [6.93, 1.49, 5.92], [14.2, 7.74, 9.55], [5.68, 5.12, 3.59], [12.59, 8.48, 13.83], [7.83, 11.22, 10.67], [9.9, 2.04, 7.57], [7.24, 3.07, 10.91], [13.43, 0.57, 12.42], [1.94, 6.06, 8.42], [8.96, 14.22, 9.19], [2.83, 1.31, 6.94], [1.83, 13.19, 2.41], [6.37, 0.71, 8.71], [4.54, 12.91, 9.25]], "Te": [[8.49, 10.13, 6.7], [0.82, 3.06, 9.28], [2.26, 14.32, 10.16], [0.86, 1.9, 0.61], [13.0, 12.54, 1.56], [13.07, 0.19, 9.65], [12.4, 4.27, 0.83], [5.6, 7.4, 0.82], [0.94, 13.83, 6.39], [4.4, 3.56, 10.25], [5.28, 12.28, 5.92], [12.59, 1.04, 3.71], [10.24, 2.37, 12.09], [10.6, 9.71, 3.4], [10.97, 6.38, 5.75], [1.84, 2.77, 4.73], [7.28, 5.33, 12.6], [3.25, 10.8, 0.32], [13.24, 5.8, 11.43], [12.02, 12.29, 6.94], [11.09, 12.33, 12.39], [3.72, 4.85, 13.92], [9.51, 0.56, 1.03], [9.9, 3.36, 3.73], [10.98, 9.22, 9.79], [6.07, 13.19, 2.06], [6.79, 2.75, 2.49], [4.27, 8.48, 5.5], [9.2, 6.72, 1.25], [0.54, 10.04, 7.17], [0.52, 11.08, 12.26], [3.33, 9.65, 9.93], [1.34, 5.55, 2.5], [0.49, 9.54, 3.05], [8.27, 10.79, 0.37], [4.94, 4.32, 6.25], [8.82, 13.94, 4.9], [9.97, 5.93, 9.36], [1.5, 7.91, 13.61], [0.16, 6.06, 5.83]]}}, "density": {"method": "The volume that VASP's r²SCAN+rVV10 gave after the learned potential's quench.", "known_error": "It was about 4% under the measured density in 32 chalcogenide glasses and films.", "g_per_cm3": 5.69}, "thermal_conductivity": {"method": "Calculated by the harmonic theory of Allen and Feldman, in r²SCAN+rVV10 without spin, by our plane-wave PAW DFT code. That relaxed the cell's atoms again at its volume, to 0.003 eV/Å, and found its force constants by perturbation theory, at 300 eV and Γ. They were interpolated to 4×4×4 wavevectors. The long-ranged forces of the Born charges are left out in this cell, where the filled and empty levels at that k-point, which may be a defect's, lie within 0.5 eV, and the levels there are smeared by 0.05 eV. A mode's diffusivity sums its couplings to the others by the heat flux, and we gave that sum's delta function a Gaussian's standard deviation of 0.31 meV, which is four spacings of the lower half of the modes. The modes have Bose–Einstein statistics, and the structure is frozen at every temperature. Anharmonicity, the long free paths of sound waves, any electrons' heat and a film's interfaces are left out.", "known_error": "It usually reads low, and it failed its check on changes. For about 35 chalcogenide glasses and films at room temperature, it gave a median of about 0.75 of the measured value, and 0.6 to 1.15 for eight in ten. Most bulk selenides read about 0.7, as did Ge₂Sb₂Te₅, the best-measured film, while one laboratory's films and two Te-rich glasses mostly read high. It followed the changes among bulk Ge–Ga–Se glasses, but among like tellurides it did worse than assuming none. Other temperatures are unchecked, and many such glasses soften or crystallise below 600 K.", "at_300_k_w_per_m_k": 0.162, "along_x_y_and_z_at_300_k_w_per_m_k": [0.17, 0.16, 0.155], "by_temperature_w_per_m_k": {"100 K": 0.151, "150 K": 0.157, "200 K": 0.16, "250 K": 0.161, "300 K": 0.162, "400 K": 0.162, "500 K": 0.163, "600 K": 0.163}}, "run_times": ["r²SCAN+rVV10 relaxation, perturbation theory and Allen–Feldman sums in our DFT code (97 atoms): 958 s on 16 vCPUs (AMD EPYC)."]}